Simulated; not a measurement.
{"formula": "C10H14O5", "space_group": "Cc", "property": "Bader charges", "method": {"name": "r²SCAN+rVV10, with Bader's analysis of the density", "program": "our DFT code", "known_error": "In our tests on over 100 crystals, our DFT code's and VASP's mean charges of an element differed by 0.01 e in the median, and by about 0.3 e at most, in perchlorates, where our DFT code's match a calculation with all the electrons."}, "notes": ["Sites are numbered by element in the order of the structure's list, and are given only where an element's atoms differ by 0.05 e or more.", "A Bader charge is not an oxidation state: in a salt it's usually smaller, and in an alloy it also counts how the atoms share the space.", "Our own script averages the atoms' charges, and gives any maximum of the density on a bond between two like atoms of a non-metal or metalloid to those atoms.", "The remaining notes are on the crystal's structure and ground state.", "In a crystal of molecules, the gap in r²SCAN+rVV10 was typically 35 to 45% narrower than by G₀W₀ in our tests."], "structure": {"cell": {"a": 19.103, "b": 4.556, "c": 11.294, "beta": 106.64}, "sites": [["C", "4a", 0, -0.0158, 0], ["C", "4a", -0.0003, 0.3504, 0.2111], ["C", "4a", 0.0689, 0.1451, 0.0711], ["C", "4a", 0.0693, 0.1975, 0.206], ["C", "4a", 0.1336, 0.3801, 0.2765], ["C", "4a", 0.2123, 0.4998, 0.4706], ["C", "4a", 0.2886, 0.0419, 0.2578], ["C", "4a", 0.3663, 0.1016, 0.6414], ["C", "4a", 0.4294, 0.2942, 0.6358], ["C", "4a", 0.4313, 0.3508, 0.5023], ["H", "4a", 0.0727, 0.3561, 0.0272], ["H", "4a", 0.0704, -0.0152, 0.2519], ["H", "4a", 0.1172, 0.0172, 0.0712], ["H", "4a", 0.197, 0.2701, 0.9555], ["H", "4a", 0.2183, 0.4385, 0.5659], ["H", "4a", 0.2385, -0.0113, 0.6829], ["H", "4a", 0.2623, 0.462, 0.4452], ["H", "4a", 0.2805, 0.0188, 0.8459], ["H", "4a", 0.307, 0.2685, 0.2584], ["H", "4a", 0.3829, 0.4776, 0.4549], ["H", "4a", 0.4261, 0.5052, 0.6806], ["H", "4a", 0.4285, 0.1409, 0.4542], ["H", "4a", 0.4994, 0.2642, 0.0383], ["H", "4a", 0.5005, 0.457, 0.9044], ["O", "4a", 0.0001, 0.4255, 0.7698], ["O", "4a", 0.1544, 0.3158, 0.3968], ["O", "4a", 0.162, 0.431, 0.7304], ["O", "4a", 0.3396, 0.0865, 0.0661], ["O", "4a", 0.3445, 0.1547, 0.7415]], "relaxed_in": "r²SCAN+rVV10", "starting_structure": "a measured one from the Crystallography Open Database"}, "values": {"mean_charges_e": {"C": 0.52, "H": 0.06, "O": -1.19}, "charges_of_unlike_sites_e": {"C1": 0.04, "C2": 1.03, "C3": 0.02, "C4": -0.02, "C5": 1.65, "C6": 0.41, "C7": 0.41, "C8": 1.65, "C9": -0.02, "C10": 0.02, "H1": 0.03, "H2": 0.11, "H3": 0.04, "H4": 0.07, "H5": 0.08, "H6": 0.05, "H7": 0.05, "H8": 0.09, "H9": 0.06, "H10": 0.04, "H11": 0.1, "H12": 0.04, "H13": -0.01, "H14": 0.02, "O1": -1.2, "O2": -1.15, "O3": -1.24, "O4": -1.24, "O5": -1.15}, "mean_basin_volumes_Å3": {"C": 7.2, "H": 6.0, "O": 15.9}}, "ground_state": {"method": "r²SCAN+rVV10", "program": "our DFT code", "energy_above_hull_meV_per_atom": 179, "magnetic_order": "none"}, "notes_on_the_results": {"notes": ["The remaining notes are on the crystal's structure and ground state.", "Its volume ends 10% smaller than in the measured structure from which it began. The calculation leaves out thermal and zero-point expansion."]}, "run_times": {"this_property": ["Our DFT code, r²SCAN+rVV10 single point with Bader charges (58 atoms, 96 k-points): 55 s on 16 vCPUs (Intel Xeon)."]}}